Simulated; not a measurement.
{"film": "amorphous Ga–Zn oxide (Ga:Zn = 2:1)", "defect": "an oxygen vacancy", "method": "Plane-wave PAW DFT in VASP 6.6.1, with the potentials In_d, Ga_d_GW, Zn, O and H, at 450 eV, in a periodic amorphous cell of about 72 metal atoms, made self-consistent at the one k-point (¼, ¼, ¼). Each run begins with a rough one in PBEsol, which in a charged cell gives a BRMIX warning, as it starts from neutral atoms. Every run is a single point at a structure that r²SCAN relaxed in our DFT code, in a cell that a learned potential had quenched. A defect's structure is a minimum from a search about one site. It needn't be the lowest there, nor its charge the stable one. The cell has one defect for about 100 O, and a uniform background cancels any charge. Its O are matched to the perfect film's by the least movement, which also names any vacant site, and a distance from the defect is from the nearest of that site and its H. r²SCAN and LAK are meta-GGAs, and HSE06 is a screened hybrid. A shift is a core electron's binding energy, as XPS sees it, less its element's mean in the perfect cell. An initial-state shift has no hole, and is that of the depth of r²SCAN's 1s level, for the metals too. A shift with the hole comes from the cost in total energy of taking an electron from one atom's O 1s, In 3d, Ga 2p or Zn 2p shell and out of the cell, while the valence electrons relax, without spin, and the atoms and the other core electrons are held. That cost less the 1s level's depth is set against its mean over eight O, or two atoms of that metal, drawn at random from the perfect cell, and the difference is added to the initial-state shift. A defect's cell is aligned with the perfect one on the levels of the half of the atoms that lie furthest from the defect. The atoms described are any hydroxyl's O, the nearest metal to any H on metal and, where electrons are trapped, the nearby metal or pair of metals whose spheres gain most s electrons in r²SCAN. Beside an H, those must also match the metals that hold the electrons in our DFT code. If that leaves no O or no metal, the most changed one is added, which is that within 4 Å whose 1s level the defect moves most, up or down. In, Ga and Zn count as bonded to O within 2.65, 2.35 and 2.5 Å, and to H within 2.45, 2.2 and 2.25, and H to O within 1.3.", "film's_making": "The film is modelled by 8 cubic, periodic and stoichiometric cells of 168 atoms, with no surface and no hydrogen of their own. A learned potential cooled each from a melt, at 10 K/ps from 1,900 to 700 K, at no pressure. r²SCAN relaxed the cells to zero pressure, though a cube keeps a shear stress of about 1 GPa, and aged them: it put a vacancy (neutral, and +2) or a proton at each O, or a hydride beside each metal atom, relaxed, undid that and relaxed again, and kept any form that was over 0.04 eV lower with no O–O or metal–metal bond. A wider search can still find lower ones. A sputtered or ALD film isn't made so, and its structure may differ.", "known_errors": "An initial-state shift can have the wrong sign beside a defect: in our first 450 or so defects, r²SCAN's hole added 0.4 to 1.0 eV at a hydroxyl, and took 0.3 to 1.0 eV from a metal with trapped electrons, 0.2 ± 0.1 from a hydride's metal and 0.1 ± 0.2 from an O beside a vacancy. Beside a charged defect that was alone, with no free carriers, the shifts would be roughly 0.2 eV higher for each positive charge and lower for each negative one, which can be 100% of them, and that isn't added. The few drawn atoms leave the zero of the shifts with a hole unsure by about 0.04 eV, or 8% of a shift of 0.5 eV. In five defects' cells, a cutoff of 600 eV or four k-points moved r²SCAN's shifts by at most 0.01 eV, or 2% of their mean size. Between gases, such shifts were within about 5% of those of PySCF with all electrons, though each metal had only two or three gases. No larger cell was tried, and no second code has repeated a film.", "lab_check": "Against hydroxyls' measured O 1s shifts in eight crystalline hydroxides and oxyhydroxides, r²SCAN's were 14% (0.16 eV) off on average, mostly too small, which passes our bar of 25%. LAK's and HSE06's were 12% off. In amorphous InGaZnO₄, ZnGa₂O₄ and ZnAl₂O₄, seven separations of O 1s from a metal's line, less the same in that metal's own oxide, were 92% (0.23 eV) off in r²SCAN, which misses that bar, though the sources themselves scatter by 0.1 to 0.3 eV. The shifts of metal–metal bonds in GaSe and InSe had the right sign and were 33% too small, but are too few for a test. No shift at a vacancy or a hydride was checked.", "series": "XPS shifts: oxygen vacancies in amorphous Ga–Zn oxide (Ga:Zn = 2:1)", "cell": {"name": "cell 1, site 127", "atoms_with_no_defect": "Ga48 Zn24 O96", "side_Å": 12.83, "film's_density_g/cm³": 5.08}, "charge": "0", "metals_about_the_vacant_site_in_the_perfect_film": "Ga2Zn", "atoms_within_4_Å_of_the_defect_or_described_below,_by_their_numbers_in_this_cell,_xyz_in_Å": "the vacant site: 0.00 0.00 0.00; Ga 28: -1.08 0.30 1.06; Ga 7: 1.07 1.18 0.07; O 125: 2.08 0.15 -1.07; Zn 66: 1.29 -1.51 -1.31; O 81: 0.37 2.63 -1.02; O 163: -2.76 -0.54 0.65; O 73: -1.78 2.10 1.00; O 80: 1.30 -1.50 2.16; O 150: -1.56 -1.90 -1.69; O 161: -0.88 0.31 2.92; Zn 63: -1.16 1.93 -2.20; Ga 8: -2.89 -0.67 -1.20; O 157: -2.70 1.11 -1.49; O 130: 2.21 2.22 1.19; O 137: 1.77 -2.95 -0.26; O 88: -1.37 -3.15 1.15; Ga 38: 0.13 -2.96 2.18; Zn 56: -0.69 3.67 0.39; O 110: 0.91 -1.90 -3.13; Ga 14: 2.69 -2.34 1.22; O 108: 0.24 1.76 -3.47; Ga 33: -0.80 2.17 3.16; Ga 29: -2.12 -3.31 -0.48", "atoms": [{"line": "O 1s of atom 125", "is": "the most changed O within 4 Å", "neighbours_(and_how_many_O_each_metal_has)": "Ga at 1.84 Å (3 O), Zn at 1.86 Å (3 O), Zn at 1.93 Å (4 O)", "from_the_defect_Å": 2.34, "in_the_perfect_film": "Ga at 1.82 Å (4 O), Zn at 1.88 Å (4 O), Zn at 1.97 Å (4 O)", "moved_from_there_Å": 0.3, "initial-state_shift_in_r²SCAN_eV": -0.32, "of_which_the_change_from_the_perfect_film_eV": 0.49, "shift_with_the_hole_eV": {"r²SCAN": -0.52, "LAK": -0.55, "HSE06": -0.56}}, {"line": "Ga 2p of atom 28", "is": "a metal with a share of the trapped electrons", "neighbours": "O at 1.87, 1.92 and 1.93 Å; nearest metal Ga at 2.52 Å", "from_the_defect_Å": 1.55, "in_the_perfect_film": "O at 1.81, 1.83, 1.85 and 1.89 Å; nearest metal Ga at 2.84 Å", "moved_from_there_Å": 0.32, "s_electrons_gained_in_r²SCAN": 0.09, "initial-state_shift_in_r²SCAN_eV": -0.02, "of_which_the_change_from_the_perfect_film_eV": 0.08, "shift_with_the_hole_eV": {"r²SCAN": -0.52, "LAK": -0.52, "HSE06": -0.54}}, {"line": "Ga 2p of atom 7", "is": "a metal with a share of the trapped electrons", "neighbours": "O at 1.84, 1.91 and 1.95 Å; nearest metal Ga at 2.52 Å", "from_the_defect_Å": 1.59, "in_the_perfect_film": "O at 1.82, 1.86, 1.88 and 1.89 Å; nearest metal Zn at 2.79 Å", "moved_from_there_Å": 0.4, "s_electrons_gained_in_r²SCAN": 0.07, "initial-state_shift_in_r²SCAN_eV": -0.04, "of_which_the_change_from_the_perfect_film_eV": 0.05, "shift_with_the_hole_eV": {"r²SCAN": -0.53, "LAK": -0.53, "HSE06": -0.55}}], "other_atoms_within_4_Å": {"columns": "the atom (and its neighbours), its distance from the defect in Å, its initial-state shift in r²SCAN, and the change in that from the perfect film, in eV", "rows": ["Zn 66 (3 O, was 4 O) 2.38 0.46 0.85", "O 81 (Ga2Zn2) 2.85 0.14 -0.19", "O 163 (Ga2Zn) 2.89 0.09 -0.23", "O 73 (Ga2Zn) 2.93 -0.48 -0.22", "O 80 (Ga2Zn) 2.94 -0.11 0.12", "O 150 (Ga3) 2.99 1.01 0.11", "O 161 (Ga2Zn) 3.07 -0.21 -0.32", "Zn 63 (4 O) 3.15 0.10 -0.03", "Ga 8 (4 O) 3.20 0.33 -0.03", "O 157 (Ga2Zn) 3.27 -0.09 -0.04", "O 130 (Ga2Zn) 3.35 -0.02 -0.26", "O 137 (GaZn2) 3.45 -0.22 0.29", "O 88 (Ga2Zn) 3.62 0.02 -0.10", "Ga 38 (4 O) 3.68 -0.23 -0.03", "Zn 56 (4 O) 3.75 0.10 -0.13", "O 110 (Ga2Zn) 3.77 0.53 0.22", "Ga 14 (5 O, was 4 O) 3.77 -0.35 0.10", "O 108 (Ga2Zn) 3.90 -0.53 -0.01", "Ga 33 (4 O) 3.92 -0.30 -0.13", "Ga 29 (4 O) 3.96 0.25 -0.02"]}, "initial-state_shifts_in_r²SCAN_of_the_cell's_95_O": {"mean_change_from_the_perfect_film_of_the_13_within_4_Å_eV": -0.01, "greatest_eV": {"here": 1.01, "at_the_same_sites_in_the_perfect_film": 0.99}, "number_over_+0.8_eV": {"here": 5, "at_the_same_sites_in_the_perfect_film": 5}}, "mean_seconds_for_one_hole_on_16_vCPUs,_with_the_last_two_starting_from_r²SCAN's_orbitals": {"the start in PBEsol": 333, "r²SCAN": 331, "LAK": 374, "HSE06": 2888}, "run_times": ["r²SCAN ground state, with core levels and field gradients, in VASP, 2 runs (167 to 168 atoms): 550 to 557 s each on 16 vCPUs (AMD EPYC, Intel Xeon).", "single points with a core hole in r²SCAN, then LAK, then HSE06, in VASP, 3 runs (167 atoms): 2,693 to 4,996 s each on 16 vCPUs (AMD EPYC).", "LAK ground state, with core levels and field gradients, in VASP (167 atoms): 660 s on 16 vCPUs (AMD EPYC).", "HSE06 ground state, with core levels and field gradients, in VASP (167 atoms): 3,148 s on 16 vCPUs (AMD EPYC)."]}